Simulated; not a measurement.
{"series": "Wet etching of Si(OH)₂–O in the ring Si(OH)₂O(SiH₂O)₂, with 3 further water molecules", "what_changes": "the etchant", "about": "These values are gathered from the members' own records, and the series may have further members that aren't given here. A pair of members is compared in the methods that have both. The methods disagree on it if two put it in opposite orders, each by more than any stated margin, and it's otherwise too close to tell if one is within that margin. Signs are counted likewise. A percentage is null where the mean size is within the margin. Agreement between methods doesn't show that they're right.", "quantities": [{"quantity": "the free-energy barrier at 25 °C, in kJ/mol, as the largest rise from the separate reactants, their complex or an intermediate", "methods_and_checks": ["Each cluster is a free molecule, whose name gives the bond that breaks after a dash, or as atoms 1 and 2 of its SMILES, and one step's rate isn't a film's etch rate. The functionals' values are def2-TZVPD single points by PySCF 2.15.1, in SMD water unless another continuum is named, on B3LYP-D4's structures, which a learned potential proposed, and with B3LYP-D4's vibrations. Any CCSD(T) is Psi4 1.11's DLPNO, with MP2's correction to the basis limit and ωB97M-V's solvation. The separate reactants are the cluster alone, and the etchant with its waters, each at 1 mol/L but for water, which is pure. Every method's barrier is along the path whose top is the lowest found by ωB97M-V, though it may start from a minimum beside that path, and every method's highest free energy is on that same path, which needn't be the lowest by the other methods. These calculations missed their check against measurements. ωB97M-V's barriers are 13 kJ/mol (17%) off on average for molecules in water, and order 49 of 53 clearly different pairs rightly, but its differences are about as far off as the measured ones are large. Against films' etch rates it's 27 kJ/mol (30%) off for Si, Ge and their compounds, and 44 (54%) too low for metals' oxides. It orders only 24 of 35 clear pairs of films rightly, and wrongly makes nitride faster than silica in dilute HF, and Ge slower than Si in H₂O₂.", {"for": ["OH⁻", "H₃O⁺ (hydrolysis)", "water, helped by H₃PO₄", "water, helped by NH₃", "OH⁻ with N(CH₃)₄⁺"], "about": "Water's own path also runs in such a bath, so a barrier above water's doesn't mean that this etchant slows the step."}, {"for": ["H₃O⁺ (hydrolysis)"], "about": "H₃O⁺ has to stay beside the bond, and one of its own few waters attacks, so its barrier is probably higher than in a bath. "}, {"for": ["two HF", "HF with H₃O⁺", "F⁻ with NH₄⁺", "HF₂⁻ with NH₄⁺", "HF with HCl", "HF with H₃PO₄", "H₃PO₄ with H₃O⁺", "OH⁻ with N(CH₃)₄⁺"], "about": "The etchant's parts start together, and the cost of bringing them together from a dilute bath is left out."}], "members": [{"member": "water", "note": "Associative.", "ωB97M-V": 82.4, "PBE0-D3(BJ)": 76.6, "r²SCAN-D4": 68.4, "LC-ωPBE-D3(BJ)": 81.3, "ωB97M-V in C-PCM": 88.5}, {"member": "OH⁻", "note": "Associative.", "ωB97M-V": 57.4, "PBE0-D3(BJ)": 60.9, "r²SCAN-D4": 55.7, "LC-ωPBE-D3(BJ)": 56.3, "ωB97M-V in C-PCM": 54.9}, {"member": "H₃O⁺ (hydrolysis)", "note": "Associative.", "PBE0-D3(BJ)": 94.9, "r²SCAN-D4": 89.0, "LC-ωPBE-D3(BJ)": 95.7, "ωB97M-V in C-PCM": 93.8}, {"member": "HF", "note": "Associative.", "ωB97M-V": 52.4, "PBE0-D3(BJ)": 52.9, "r²SCAN-D4": 45.5, "LC-ωPBE-D3(BJ)": 52.7, "ωB97M-V in C-PCM": 62.8}, {"member": "F⁻", "note": "Associative.", "ωB97M-V": 43.7, "PBE0-D3(BJ)": 46.2, "r²SCAN-D4": 35.5, "LC-ωPBE-D3(BJ)": 54.7, "ωB97M-V in C-PCM": 37.8}, {"member": "HF₂⁻", "note": "Associative.", "ωB97M-V": 48.2, "PBE0-D3(BJ)": 53.9, "r²SCAN-D4": 41.4, "LC-ωPBE-D3(BJ)": 58.7, "ωB97M-V in C-PCM": 45.1}, {"member": "two HF", "note": "Associative. Its zero leaves out the coming together of HF and HF from a dilute bath, whose free energy is +4 kJ/mol by ωB97M-V at 1 mol/L, from three waters round each.", "ωB97M-V": 53.4, "PBE0-D3(BJ)": 55.1, "r²SCAN-D4": 48.7, "LC-ωPBE-D3(BJ)": 55.0, "ωB97M-V in C-PCM": 65.6}, {"member": "H₂F₃⁻", "note": "Associative.", "ωB97M-V": 52.7, "PBE0-D3(BJ)": 53.1, "r²SCAN-D4": 40.8, "LC-ωPBE-D3(BJ)": 56.3, "ωB97M-V in C-PCM": 61.7}, {"member": "HF with H₃O⁺", "note": "Associative. Its zero leaves out the coming together of HF and H₃O⁺ from a dilute bath, whose free energy is +21 kJ/mol by ωB97M-V at 1 mol/L, from three waters round each.", "ωB97M-V": 61.9, "PBE0-D3(BJ)": 65.1, "r²SCAN-D4": 60.9, "LC-ωPBE-D3(BJ)": 65.5, "ωB97M-V in C-PCM": 75.3}, {"member": "F⁻ with NH₄⁺", "note": "Associative. Its zero leaves out the coming together of F⁻ and NH₄⁺ from a dilute bath, whose free energy is −6 kJ/mol by ωB97M-V at 1 mol/L, from three waters round each.", "ωB97M-V": 58.5, "PBE0-D3(BJ)": 55.3, "r²SCAN-D4": 51.7, "LC-ωPBE-D3(BJ)": 67.2, "ωB97M-V in C-PCM": 46.6}, {"member": "HF₂⁻ with NH₄⁺", "note": "Associative. Its zero leaves out the coming together of HF₂⁻ and NH₄⁺ from a dilute bath, whose free energy is +11 kJ/mol by ωB97M-V at 1 mol/L, from three waters round each.", "ωB97M-V": 54.8, "PBE0-D3(BJ)": 52.6, "r²SCAN-D4": 41.2, "LC-ωPBE-D3(BJ)": 59.7, "ωB97M-V in C-PCM": 59.8}, {"member": "HF with HCl", "note": "Associative. Its zero leaves out the coming together of Cl⁻, H₃O⁺ and HF from a dilute bath, whose free energy is +45 kJ/mol by ωB97M-V at 1 mol/L, from three waters round each. Its record lists a doubt.", "ωB97M-V": 58.9, "PBE0-D3(BJ)": 63.0, "r²SCAN-D4": 55.4, "LC-ωPBE-D3(BJ)": 61.7, "ωB97M-V in C-PCM": 63.3}, {"member": "HF with H₃PO₄", "note": "Associative. Its zero leaves out the coming together of HF and H₃PO₄ from a dilute bath, whose free energy is +3 kJ/mol by ωB97M-V at 1 mol/L, from three waters round each.", "ωB97M-V": 52.4, "PBE0-D3(BJ)": 52.7, "r²SCAN-D4": 45.9, "LC-ωPBE-D3(BJ)": 52.1, "ωB97M-V in C-PCM": 60.6}, {"member": "H₃PO₄", "note": "Associative.", "ωB97M-V": 79.8, "PBE0-D3(BJ)": 69.3, "r²SCAN-D4": 63.7, "LC-ωPBE-D3(BJ)": 73.6, "ωB97M-V in C-PCM": 81.7}, {"member": "H₂PO₄⁻", "note": "Associative.", "ωB97M-V": 59.5, "PBE0-D3(BJ)": 55.3, "r²SCAN-D4": 50.3, "LC-ωPBE-D3(BJ)": 56.7, "ωB97M-V in C-PCM": 49.1}, {"member": "H₃PO₄ with H₃O⁺", "note": "Associative. Its zero leaves out the coming together of H₃PO₄ and H₃O⁺ from a dilute bath, whose free energy is +10 kJ/mol by ωB97M-V at 1 mol/L, from three waters round each.", "ωB97M-V": 77.3, "PBE0-D3(BJ)": 69.2, "r²SCAN-D4": 68.2, "LC-ωPBE-D3(BJ)": 73.1, "ωB97M-V in C-PCM": 86.3}, {"member": "water, helped by H₃PO₄", "note": "Associative.", "ωB97M-V": 83.0, "PBE0-D3(BJ)": 73.7, "r²SCAN-D4": 67.7, "LC-ωPBE-D3(BJ)": 77.9, "ωB97M-V in C-PCM": 88.5}, {"member": "water, helped by NH₃", "note": "Associative.", "ωB97M-V": 50.4, "PBE0-D3(BJ)": 49.0, "r²SCAN-D4": 41.5, "LC-ωPBE-D3(BJ)": 50.3, "ωB97M-V in C-PCM": 56.4}, {"member": "OH⁻ with N(CH₃)₄⁺", "note": "Associative. Its zero leaves out the coming together of C₄H₁₂N⁺ and OH⁻ from a dilute bath, whose free energy is +6 kJ/mol by ωB97M-V at 1 mol/L, from three waters round each.", "ωB97M-V": 55.9, "PBE0-D3(BJ)": 59.4, "r²SCAN-D4": 54.0, "LC-ωPBE-D3(BJ)": 55.4, "ωB97M-V in C-PCM": 57.6}, {"member": "HO₂⁻, keeping its O–O bond", "note": "Associative.", "ωB97M-V": 51.5, "PBE0-D3(BJ)": 59.3, "r²SCAN-D4": 53.8, "LC-ωPBE-D3(BJ)": 57.9, "ωB97M-V in C-PCM": 49.9}]}, {"quantity": "the path's highest free energy above the separate reactants at 25 °C, in kJ/mol", "methods_and_checks": ["Each cluster is a free molecule, whose name gives the bond that breaks after a dash, or as atoms 1 and 2 of its SMILES, and one step's rate isn't a film's etch rate. The functionals' values are def2-TZVPD single points by PySCF 2.15.1, in SMD water unless another continuum is named, on B3LYP-D4's structures, which a learned potential proposed, and with B3LYP-D4's vibrations. Any CCSD(T) is Psi4 1.11's DLPNO, with MP2's correction to the basis limit and ωB97M-V's solvation. The separate reactants are the cluster alone, and the etchant with its waters, each at 1 mol/L but for water, which is pure. Every method's barrier is along the path whose top is the lowest found by ωB97M-V, though it may start from a minimum beside that path, and every method's highest free energy is on that same path, which needn't be the lowest by the other methods. These calculations missed their check against measurements. ωB97M-V's barriers are 13 kJ/mol (17%) off on average for molecules in water, and order 49 of 53 clearly different pairs rightly, but its differences are about as far off as the measured ones are large. Against films' etch rates it's 27 kJ/mol (30%) off for Si, Ge and their compounds, and 44 (54%) too low for metals' oxides. It orders only 24 of 35 clear pairs of films rightly, and wrongly makes nitride faster than silica in dilute HF, and Ge slower than Si in H₂O₂.", {"for": ["OH⁻", "H₃O⁺ (hydrolysis)", "water, helped by H₃PO₄", "water, helped by NH₃", "OH⁻ with N(CH₃)₄⁺"], "about": "Water's own path also runs in such a bath, so a barrier above water's doesn't mean that this etchant slows the step."}, {"for": ["H₃O⁺ (hydrolysis)"], "about": "H₃O⁺ has to stay beside the bond, and one of its own few waters attacks, so its barrier is probably higher than in a bath. "}, {"for": ["two HF", "HF with H₃O⁺", "F⁻ with NH₄⁺", "HF₂⁻ with NH₄⁺", "HF with HCl", "HF with H₃PO₄", "H₃PO₄ with H₃O⁺", "OH⁻ with N(CH₃)₄⁺"], "about": "The etchant's parts start together, and the cost of bringing them together from a dilute bath is left out."}], "members": [{"member": "water", "ωB97M-V": 82.4, "PBE0-D3(BJ)": 76.6, "r²SCAN-D4": 68.4, "LC-ωPBE-D3(BJ)": 81.3, "ωB97M-V in C-PCM": 88.5}, {"member": "OH⁻", "ωB97M-V": 40.5, "PBE0-D3(BJ)": 42.8, "r²SCAN-D4": 33.4, "LC-ωPBE-D3(BJ)": 45.4, "ωB97M-V in C-PCM": 33.6}, {"member": "H₃O⁺ (hydrolysis)", "PBE0-D3(BJ)": 94.9, "r²SCAN-D4": 89.0, "LC-ωPBE-D3(BJ)": 95.7, "ωB97M-V in C-PCM": 93.8}, {"member": "HF", "ωB97M-V": 52.4, "PBE0-D3(BJ)": 52.9, "r²SCAN-D4": 45.5, "LC-ωPBE-D3(BJ)": 52.7, "ωB97M-V in C-PCM": 62.8}, {"member": "F⁻", "ωB97M-V": 43.7, "PBE0-D3(BJ)": 46.2, "r²SCAN-D4": 35.5, "LC-ωPBE-D3(BJ)": 54.7, "ωB97M-V in C-PCM": 37.8}, {"member": "HF₂⁻", "ωB97M-V": 48.2, "PBE0-D3(BJ)": 53.9, "r²SCAN-D4": 41.4, "LC-ωPBE-D3(BJ)": 58.7, "ωB97M-V in C-PCM": 45.1}, {"member": "two HF", "ωB97M-V": 53.4, "PBE0-D3(BJ)": 55.1, "r²SCAN-D4": 48.7, "LC-ωPBE-D3(BJ)": 55.0, "ωB97M-V in C-PCM": 65.6}, {"member": "H₂F₃⁻", "ωB97M-V": 52.7, "PBE0-D3(BJ)": 53.1, "r²SCAN-D4": 39.9, "LC-ωPBE-D3(BJ)": 56.3, "ωB97M-V in C-PCM": 61.7}, {"member": "HF with H₃O⁺", "ωB97M-V": 61.9, "PBE0-D3(BJ)": 65.1, "r²SCAN-D4": 60.9, "LC-ωPBE-D3(BJ)": 65.5, "ωB97M-V in C-PCM": 75.3}, {"member": "F⁻ with NH₄⁺", "ωB97M-V": 58.5, "PBE0-D3(BJ)": 55.3, "r²SCAN-D4": 51.7, "LC-ωPBE-D3(BJ)": 67.2, "ωB97M-V in C-PCM": 46.6}, {"member": "HF₂⁻ with NH₄⁺", "ωB97M-V": 54.8, "PBE0-D3(BJ)": 52.6, "r²SCAN-D4": 41.2, "LC-ωPBE-D3(BJ)": 59.7, "ωB97M-V in C-PCM": 59.8}, {"member": "HF with HCl", "ωB97M-V": 58.9, "PBE0-D3(BJ)": 63.0, "r²SCAN-D4": 55.4, "LC-ωPBE-D3(BJ)": 61.7, "ωB97M-V in C-PCM": 63.3}, {"member": "HF with H₃PO₄", "ωB97M-V": 52.4, "PBE0-D3(BJ)": 52.7, "r²SCAN-D4": 45.9, "LC-ωPBE-D3(BJ)": 52.1, "ωB97M-V in C-PCM": 60.6}, {"member": "H₃PO₄", "ωB97M-V": 79.8, "PBE0-D3(BJ)": 69.3, "r²SCAN-D4": 63.7, "LC-ωPBE-D3(BJ)": 73.6, "ωB97M-V in C-PCM": 81.7}, {"member": "H₂PO₄⁻", "ωB97M-V": 59.5, "PBE0-D3(BJ)": 55.3, "r²SCAN-D4": 50.3, "LC-ωPBE-D3(BJ)": 56.7, "ωB97M-V in C-PCM": 49.1}, {"member": "H₃PO₄ with H₃O⁺", "ωB97M-V": 77.3, "PBE0-D3(BJ)": 69.2, "r²SCAN-D4": 68.2, "LC-ωPBE-D3(BJ)": 73.1, "ωB97M-V in C-PCM": 86.3}, {"member": "water, helped by H₃PO₄", "ωB97M-V": 83.0, "PBE0-D3(BJ)": 73.7, "r²SCAN-D4": 67.7, "LC-ωPBE-D3(BJ)": 77.9, "ωB97M-V in C-PCM": 88.5}, {"member": "water, helped by NH₃", "ωB97M-V": 50.4, "PBE0-D3(BJ)": 49.0, "r²SCAN-D4": 41.5, "LC-ωPBE-D3(BJ)": 50.3, "ωB97M-V in C-PCM": 56.4}, {"member": "OH⁻ with N(CH₃)₄⁺", "ωB97M-V": 31.2, "PBE0-D3(BJ)": 32.6, "r²SCAN-D4": 26.1, "LC-ωPBE-D3(BJ)": 33.3, "ωB97M-V in C-PCM": 24.2}, {"member": "HO₂⁻, keeping its O–O bond", "ωB97M-V": 43.0, "PBE0-D3(BJ)": 46.7, "r²SCAN-D4": 38.7, "LC-ωPBE-D3(BJ)": 52.2, "ωB97M-V in C-PCM": 35.0}]}, {"quantity": "the free energy of the whole reaction with the neutral reagent, between separate molecules with no explicit water at 25 °C, in kJ/mol", "methods_and_checks": ["Each cluster is a free molecule, whose name gives the bond that breaks after a dash, or as atoms 1 and 2 of its SMILES, and one step's rate isn't a film's etch rate. The functionals' values are def2-TZVPD single points by PySCF 2.15.1, in SMD water unless another continuum is named, on B3LYP-D4's structures, which a learned potential proposed, and with B3LYP-D4's vibrations. Any CCSD(T) is Psi4 1.11's DLPNO, with MP2's correction to the basis limit and ωB97M-V's solvation. The separate reactants are the cluster alone, and the etchant with its waters, each at 1 mol/L but for water, which is pure.", "Against eight measured equilibria, ωB97M-V's net reactions are 28 kJ/mol (109%) too favourable for the four in which HF replaces a borate's OH, and 6 (47%) off on average for the rest.", {"for": ["HF"], "about": "Against the NBS tables (Wagman et al., J. Phys. Chem. Ref. Data 11, Suppl. 2, 1982), ωB97M-V in SMD hydrates a lone HF 14 kJ/mol (43%) too weakly, and a water 4 kJ/mol (16%) too strongly, which by itself makes the side with HF too high."}], "members": [{"member": "water", "ωB97M-V": 13.3, "PBE0-D3(BJ)": 10.5, "r²SCAN-D4": 8.9, "LC-ωPBE-D3(BJ)": 15.4, "CCSD(T)": 15.5, "ωB97M-V in C-PCM": 12.3}, {"member": "HF", "ωB97M-V": -20.4, "PBE0-D3(BJ)": -22.1, "r²SCAN-D4": -27.4, "LC-ωPBE-D3(BJ)": -17.2, "CCSD(T)": -19.2, "ωB97M-V in C-PCM": -19.3}, {"member": "H₃PO₄", "ωB97M-V": 13.6, "PBE0-D3(BJ)": 8.9, "r²SCAN-D4": 8.9, "LC-ωPBE-D3(BJ)": 11.2, "CCSD(T)": 16.1, "ωB97M-V in C-PCM": 13.0}], "agreement": {"margin": 4.0, "all methods": {"on_each_member's_sign": {"agree": 3, "disagree": 0}, "on_each_pair's_order": {"agree": 2, "disagree": 0, "too_close_to_tell": 1}}, "PBE0-D3(BJ) against ωB97M-V": {"on_each_member's_sign": {"agree": 3, "disagree": 0}, "on_each_pair's_order": {"agree": 2, "disagree": 0, "too_close_to_tell": 1}, "mean_difference": -3.07, "mean_absolute_difference_as_percent_of_the_mean_size": 19.5, "mean_absolute_difference_in_changes_between_members_as_percent_of_their_mean_size": 8.8}, "r²SCAN-D4 against ωB97M-V": {"on_each_member's_sign": {"agree": 3, "disagree": 0}, "on_each_pair's_order": {"agree": 2, "disagree": 0, "too_close_to_tell": 1}, "mean_difference": -5.37, "mean_absolute_difference_as_percent_of_the_mean_size": 34.0, "mean_absolute_difference_in_changes_between_members_as_percent_of_their_mean_size": 7.6}, "LC-ωPBE-D3(BJ) against ωB97M-V": {"on_each_member's_sign": {"agree": 3, "disagree": 0}, "on_each_pair's_order": {"agree": 2, "disagree": 0, "too_close_to_tell": 1}, "mean_difference": 0.967, "mean_absolute_difference_as_percent_of_the_mean_size": 16.3, "mean_absolute_difference_in_changes_between_members_as_percent_of_their_mean_size": 16.5}, "CCSD(T) against ωB97M-V": {"on_each_member's_sign": {"agree": 3, "disagree": 0}, "on_each_pair's_order": {"agree": 2, "disagree": 0, "too_close_to_tell": 1}, "mean_difference": 1.97, "mean_absolute_difference_as_percent_of_the_mean_size": 12.5, "mean_absolute_difference_in_changes_between_members_as_percent_of_their_mean_size": 3.8}, "ωB97M-V in C-PCM against ωB97M-V": {"on_each_member's_sign": {"agree": 3, "disagree": 0}, "on_each_pair's_order": {"agree": 2, "disagree": 0, "too_close_to_tell": 1}, "mean_difference": -0.167, "mean_absolute_difference_as_percent_of_the_mean_size": 5.7, "mean_absolute_difference_in_changes_between_members_as_percent_of_their_mean_size": 6.2}}}]}